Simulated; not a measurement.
{"formula": "Li4CuMn3(PO4)4", "space_group": "Pm", "property": "relaxed structure and formation energy", "method": {"name": "r²SCAN+U (U = 1.7 eV on Mn)", "program": "dft", "known_error": "On oxides and halides with a U in our tests, it missed measured formation enthalpies by 0.03 eV per atom and volumes by 1% on average. Its competing phases and elements may have used any of our builds. Put on one zero, their energies agreed within 0.13 meV per atom in nine of ten, but about one magnetic run in fifty ended in another state."}, "notes": ["A learned potential took the relaxation's first steps, and DFT finished it. No distortion of lower symmetry was looked for, except any that an order of spins or orbitals brings, so the crystal may be unstable against one.", "The hull is built from a list of measured and predicted phases of these elements, in the same method. Most of those were relaxed by a learned potential and then loosely by DFT, which in a few left the potential's cell as it was.", "The energies of the metals with a U, and of O₂, F₂ and Cl₂, each have a shift that is fitted to measured formation enthalpies.", "A label such as Li1 counts that element's sites, in the structure's order.", "Our list of phases has no other structure of this formula, so none was compared.", "The relaxed crystal is itself among the listed phases, one from the Materials Project.", "r²SCAN binds monovalent Cu in oxides too weakly against divalent Cu and the metal, by about 0.1 eV for each Cu atom in our test against measurement. So it makes Cu₂O unstable against CuO and Cu, though the real one is stable.", "r²SCAN+U can choose the wrong magnetic order, or give one to a crystal that really has none."], "caution": "Some of these results are doubtful; see the notes after them.", "structure": {"cell": {"a": 4.723, "b": 6.11, "c": 10.258, "beta": 91.22}, "sites": [["Li", "2c", 0, 0.2516, 0], ["Li", "2c", 0.487, 0.2532, 0.4874], ["Cu", "1a", 0.9324, 0, 0.2794], ["Mn", "1a", 0.5184, 0, 0.7726], ["Mn", "1b", 0.0257, 0.5, 0.7109], ["Mn", "1b", 0.463, 0.5, 0.2101], ["P", "1a", 0.0704, 0, 0.5771], ["P", "1a", 0.4029, 0, 0.0932], ["P", "1b", 0.591, 0.5, 0.9], ["P", "1b", 0.9075, 0.5, 0.3993], ["O", "1a", 0.1792, 0, 0.4352], ["O", "1a", 0.2935, 0, 0.95], ["O", "1a", 0.7295, 0, 0.1046], ["O", "1a", 0.7485, 0, 0.5825], ["O", "1b", 0.2298, 0.5, 0.4008], ["O", "1b", 0.268, 0.5, 0.8964], ["O", "1b", 0.7185, 0.5, 0.0395], ["O", "1b", 0.7792, 0.5, 0.5365], ["O", "2c", 0.2107, 0.2, 0.6464], ["O", "2c", 0.2705, 0.2035, 0.1572], ["O", "2c", 0.7198, 0.2985, 0.8297], ["O", "2c", 0.7747, 0.2994, 0.327]], "relaxed_in": "r²SCAN+U (U = 1.7 eV on Mn)", "before_relaxation": {"source": "a calculated one from the Materials Project", "space_group": "Pm", "cell": {"a": 4.787, "b": 6.164, "c": 10.444, "beta": 91.08}, "sites": [["Li", "2c", 0, 0.249, 0], ["Li", "2c", 0.4966, 0.2501, 0.4914], ["Cu", "1a", 0.9492, 0, 0.2809], ["Mn", "1a", 0.5188, 0, 0.7764], ["Mn", "1b", 0.0235, 0.5, 0.7139], ["Mn", "1b", 0.4778, 0.5, 0.2138], ["P", "1a", 0.0766, 0, 0.5826], ["P", "1a", 0.4125, 0, 0.0933], ["P", "1b", 0.5872, 0.5, 0.9011], ["P", "1b", 0.9165, 0.5, 0.4006], ["O", "1a", 0.1898, 0, 0.4428], ["O", "1a", 0.295, 0, 0.9528], ["O", "1a", 0.7376, 0, 0.1005], ["O", "1a", 0.7563, 0, 0.5876], ["O", "1b", 0.2364, 0.5, 0.4013], ["O", "1b", 0.266, 0.5, 0.8966], ["O", "1b", 0.7133, 0.5, 0.0391], ["O", "1b", 0.7903, 0.5, 0.5367], ["O", "2c", 0.2146, 0.2, 0.652], ["O", "2c", 0.283, 0.2038, 0.158], ["O", "2c", 0.7173, 0.2995, 0.8312], ["O", "2c", 0.7814, 0.3004, 0.3282]]}}, "values": {"formation_energy_eV_per_atom": -2.42, "energy_above_hull_meV_per_atom": 8, "band_gap_eV": 0.55, "gap_is_direct": false, "least_direct_gap_eV": 0.58, "density_g_per_cm3": 3.57, "volume_Å3_per_atom": 10.57, "magnetic_order": "ferrimagnetic", "kind_of_order_is_decided_in_this_method": false, "net_moment_μB_per_formula_unit": 4.0, "dimensions_of_bonding": 3, "is_polar": true, "nearest_neighbours_Å": {"P–O": 1.52, "Cu–O": 1.96, "Li–O": 2.06, "Mn–O": 2.09}, "neighbours": {"Li1 and Li2": "6 O at 2.06 to 2.28 Å [LiO₆ octahedron, uneven bonds, angles 70 to 110°]", "Cu": "6 O (4 at 1.96 to 2.04 and 2 at 2.40 Å)", "Mn1, Mn2 and Mn3": "6 O at 2.09 to 2.28 Å [MnO₆ octahedron, angles 65 to 120°]", "P1, P2, P3 and P4": "4 O at 1.52 to 1.56 Å", "O1 and O3": "1 P at 1.54 to 1.55 Å, 1 Cu at 1.96 to 2.02 Å and 2 Li at 2.18 to 2.28 Å", "O2, O4, O5, O6, O7 and O8": "1 P at 1.52 to 1.55 Å, 1 Mn at 2.11 to 2.27 Å and 2 Li at 2.06 to 2.26 Å", "O9 and O11": "1 P at 1.56 Å, 1 Li at 2.14 to 2.19 Å and 2 Mn at 2.13 to 2.28 Å", "O10": "1 P at 1.54 Å, 1 Li at 2.06 Å, 1 Mn at 2.09 Å and 1 Cu at 2.40 Å", "O12": "1 P at 1.56 Å, 1 Cu at 2.04 Å, 1 Li at 2.17 Å and 1 Mn at 2.24 Å"}, "shortest_distances_of_other_pairs_Å": {"Li–Li": 3.02, "Li–Mn": 3.22, "Li–Cu": 3.27, "Cu–Mn": 3.83, "Mn–Mn": 3.88}, "lowest_mixture_of_other_formulas": [{"formula": "CuMn2(PO4)2", "space_group": "P-1", "share_of_atoms": 0.464, "formation_energy_eV_per_atom": -2.227, "structure_is_from": "OQMD"}, {"formula": "Li3PO4", "space_group": "Pmn2_1", "share_of_atoms": 0.286, "formation_energy_eV_per_atom": -2.662, "structure_is_from": "the Materials Project"}, {"formula": "LiMnPO4", "space_group": "Pnma", "share_of_atoms": 0.25, "formation_energy_eV_per_atom": -2.533, "structure_is_from": "the Materials Project"}], "energy_above_that_mixture_meV_per_atom": 8}, "notes_on_the_results": {"notes": ["Through its 6 O, Li1 shares edges with 2 Li, 1 Cu, 1 Mn and 2 P, and corners with 4 Mn and 2 P. Through its 6 O, Li2 shares edges with 2 Li, 2 Mn and 2 P, and corners with 2 Cu, 2 Mn and 2 P. Through its 6 O, Cu shares edges with 2 Li and 1 P, and corners with 4 Li, 4 Mn and 4 P. Through their 6 O, Mn1 and Mn2 each share edges with 2 Li and 1 P, and corners with 4 Li, 4 Mn (Mn–O–Mn 123 to 127°) and 4 P. Through its 6 O, Mn3 shares edges with 2 Li and 1 P, and corners with 4 Li, 4 Cu and 4 P. Through its 4 O, each P shares edges with 2 Li, 0 to 1 Cu and 0 to 1 Mn, and corners with 2 Li, 0 to 2 Cu and 2 to 4 Mn.", "The formation energy is relative to bcc Li, fcc Cu, Mn's fitted energy, black P (measured enthalpies usually start from red P or else from white P, which lies higher) and O₂'s fitted energy.", "The magnetic order is undecided, since the lowest states are too close to rank with confidence.", "Occupations of the d shells' natural orbitals, out of 1 for each spin, with U = 1.7 eV on Mn: Mn1, majority 1.00 × 3, 0.99 × 2 and minority 0.08, 0.07, 0.03, 0.02 × 2; Mn2, majority 1.00 × 3, 0.99, 0.98 and minority 0.09, 0.07, 0.03 × 2, 0.02; Mn3, majority 1.00 × 2, 0.99 × 2, 0.98 and minority 0.08 × 2, 0.04, 0.03, 0.02.", "The band gap is indirect, from the zone-boundary point k = (0, 0, 0.5) to the zone-boundary point k = (0.5, 0, −0.5). Both edges of the gap belong to the majority spin. The least direct gap within one spin lies at the zone-boundary point k = (0, 0, 0.5). Here k is in the reciprocal axes of the conventional cell.", "The crystal has moments on Cu, which has no U, and in our tests on such compounds the gap in r²SCAN+U was typically a third of HSE06's."]}, "run_times": {"relaxation_and_ground_state": ["The learned potential PET-OMat, first guess at the structure, which DFT may not use (28 atoms): 11 s on 4 vCPUs (Intel Xeon).", "r²SCAN+U single point, 60 runs (spin-polarised): from 11 s (28 atoms, 36 k-points) to 84 s (56 atoms, 64 k-points) on 16 vCPUs, summing to 39 min.", "r²SCAN+U search for the lowest filling of the orbitals (28 atoms, 12 k-points, spin-polarised, light settings): 3.1 min on 4 vCPUs (Intel Xeon).", "r²SCAN+U relaxation, 4 runs (spin-polarised): from 37 s (28 atoms, 72 k-points, 7 steps) to 2.2 min (56 atoms, 36 k-points, 6 steps) on 16 vCPUs, summing to 4.9 min.", "r²SCAN+U single point with band energies, 2 runs (28 atoms, 128 k-points, spin-polarised): 61 s (bands at 20 k-points) and 76 s (bands at 149 k-points) on 16 vCPUs.", "Together these used 13 vCPU-hours."]}}